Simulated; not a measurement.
{"formula": "RbNaTiO3", "space_group": "C2/c", "property": "surface energy and band edges", "of": {"face": "(0 1 0)", "termination": "Rb, with O at 0.23 Å beneath it as cut"}, "method": {"name": "r²SCAN on a slab, with HSE06 for the band edges that are marked so", "program": "dft", "known_error": "In our tests on ten faces, ionisation energies were on average 0.4 eV off in HSE06 and 0.8 in r²SCAN, and up to 1.1 and 1.7 too low (MgO), and seven faces' affinities 0.3 and 0.4 eV off on average, and up to 0.9 and 1.2; the surface energy is untested."}, "notes": ["The band edges are the crystal's own, and leave out the face's states in the gap.", "The cut breaks 24.6 Rb–O (2.84 to 3.39 Å) and 6.1 Na–O (2.33 Å) bonds per nm², for the two new faces together.", "The slab is bare and stoichiometric. A learned potential (PET-OMat) chose its cut and starting positions, from which r²SCAN relaxed it, with its middle held. A reconstruction may have been missed.", "The remaining notes are on the crystal's structure and ground state.", "In a wide-gap oxide of Ti, V, Nb, Ta, Mo or W, the gap in r²SCAN is typically 0 to 15% below the measured edge of absorption, by our tests."], "values": {"surface_energy_J_per_m2": 0.67, "ionisation_energy_eV": 4.28, "electron_affinity_eV": 0.21, "ionisation_energy_hse06_eV": 5.04, "electron_affinity_hse06_eV": -0.28, "filled_surface_states_above_valence_top_eV": 0.13, "tensile_surface_stress_averaged_over_directions_N_per_m": 0.5, "outer_atoms_move_out_from_slab_middle_A": {"Rb": -0.12}}, "structure": {"cell": {"a": 5.879, "b": 10.965, "c": 5.54, "beta": 92.3}, "sites": [["Rb", "4e", 0, 0.2326, 0.25], ["Na", "4e", 0, 0.9244, 0.25], ["Ti", "4e", 0, 0.5517, 0.25], ["O", "4e", 0, 0.7118, 0.25], ["O", "8f", 0.2146, 0.4924, 0.4985]], "relaxed_in": "r²SCAN", "starting_structure": "a calculated one from the Materials Project", "slab": {"atoms": 36, "thickness_A": 16.4, "surface_cell": {"a": 5.54, "b": 5.88, "gamma": 92.3}}}, "ground_state": {"method": "r²SCAN", "program": "dft", "energy_above_hull_meV_per_atom": 0, "magnetic_order": "none"}, "notes_on_the_results": {"notes": ["Another cut of this face gives 0.62 J/m²."]}, "run_times": {"this_property": ["The learned potential PET-OMat, first guess at the structure, which DFT may not use (12 atoms): 11 s on 4 vCPUs (AMD EPYC).", "The learned potential PET-OMat, screening and relaxations of candidate slabs, 4 runs (at most 128 atoms): from 66 s (1 face) to 9.1 min (14 faces) on 16 vCPUs (AMD EPYC), summing to 13 min.", "r²SCAN relaxation in a fixed cell, 8 runs (cell with vacuum): from 10 s (24 atoms, 9 k-points, 5 steps) to 47 s (108 atoms, 6 k-points, 4 steps) on 16 vCPUs (AMD EPYC), summing to 3.6 min.", "r²SCAN single point, 8 runs (cell with vacuum): from 11 s (36 atoms, 16 k-points) to 43 s (108 atoms, 6 k-points) on 16 vCPUs (AMD EPYC), summing to 3.3 min.", "r²SCAN single point, 7 runs: from 8 s (12 atoms, 72 k-points) to 27 s (24 atoms, 16 k-points, cell with vacuum) on 4 vCPUs (AMD EPYC), summing to 2.0 min.", "r²SCAN single point with band energies, 4 runs (cell with vacuum): from 29 s (36 atoms, 16 k-points, bands at 38 k-points) to 82 s (108 atoms, 6 k-points, bands at 14 k-points) on 16 vCPUs (AMD EPYC), summing to 3.8 min.", "r²SCAN single point with band energies, 2 runs (12 atoms, bands at 1 k-point): 7 s (32 k-points) and 7 s (45 k-points) on 4 vCPUs (AMD EPYC).", "HSE06 single point with band energies (12 atoms, 32 k-points, bands at 1 k-point): 9 s on 16 vCPUs (AMD EPYC).", "HSE06 single point, 4 runs (cell with vacuum): from 20 s (24 atoms, 9 k-points) to 2.0 min (72 atoms, 4 k-points) on 16 vCPUs (AMD EPYC), summing to 4.8 min.", "Together these used 7.9 vCPU-hours.", "These runs were for 4 cuts of its faces together."]}}